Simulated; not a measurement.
{"fragment": "SiFCH3", "formula": "SiCH3F", "face": "CoSi₂(110)", "about": "Part of a network of reactions for the thermal atomic layer deposition of CoSi2 on itself. The slab was cut from the crystal at rev-vdW-DF2's lattice (a = 5.349 Å), and is 7.6 Å thick, with its lowest 60% of atoms held and Co and Si outermost. In rev-vdW-DF2 its surface energy is 16% above that of the lowest face that was tried, (111), at chemical potentials midway between those of the film's equilibria with its two neighbouring solids. In rev-vdW-DF2's tests of this slab with Cl, CO and an adatom, a finer k-mesh than the energies' moved an energy of adsorption by up to 0.03 eV (1.8%), a wider cell (where the site was the same) by 0.02 eV (1.3%), and more held layers by 0.03 eV (1.8%), where the percentages are of those energies' mean size.", "method": "Plane-wave PAW DFT. rev-vdW-DF2 made the structures and vibrations, from starts that learned potentials proposed, and r²SCAN+rVV10, optB88-vdW and RPBE are single points on those structures. optB88-vdW is close kin to rev-vdW-DF2, so their agreement shows little, and RPBE has no dispersion, so it binds large fragments too weakly. A star marks what is adsorbed. Each fragment is alone in its cell on a clean face, where a film that grows is crowded and rough. Energies are electronic, with no zero-point energy unless they say so. The slab is Co30Si60, with its lowest 54 atoms held, in a cell of 1.21 nm² by 25 Å, with a dipole correction. Its k-mesh is 2×2 shifted for structures and 3×3 shifted for energies, which are extrapolated from a Gaussian smearing of 0.2 eV. Each energy had a search for lower electronic states. rev-vdW-DF2's also tested for a magnet, and the other methods have spin only where it found one. Free molecules and solids were relaxed in rev-vdW-DF2 too, in cells and meshes of their own, and each method has one cutoff for them and the slab. Atoms count as bonded within 1.22 times the sum of their covalent radii plus 0.1 Å, and hollows of different stacking aren't told apart. Wavenumbers are with the slab held still, so by the reduced mass the stretch of a bond to one of its atoms is too low, by up to about half where that atom is much the lighter.", "search": "The learned potential PET-MAD relaxed 112 starts, which were made by docking it at random sites. It then tried 64 changes to the lowest. Another learned potential relaxed 144 more starts. DFT relaxed 4 of the proposed structures.", "known_errors": ["Against 9 binding energies of H, O and small molecules on Ru, Rh and Ir, derived from measurements, the mean absolute error was 0.33 eV (29% of the mean size) in rev-vdW-DF2, 0.49 (43%) in r²SCAN+rVV10, 0.33 (29%) in optB88-vdW and 0.29 (25%) in RPBE. In rev-vdW-DF2, all of them were too strong. RPBE's error is mostly that of NH₃ and two alkanes, which it binds too weakly or not at all. In rev-vdW-DF2, 7 differences between them of over 0.2 eV (0.61 on average) were 25% off, and 100% had the right sign. So rev-vdW-DF2 missed our pass mark (0.2 eV and 25%, with differences under 50% off and 85% right in sign). Trends between faces are barely tested. No measured case had a halogen, a precursor or a large ligand, or was on Mo or a compound.", "A random 75 early fragments were searched again, about three times as hard and from another seed. In rev-vdW-DF2 that found a state over 0.1 eV lower (3% of a mean formation energy) in 6 of them, by at most 0.8 eV. The larger ones among them had had about 50 to 65 starts on PET-MAD, where later ones have 112."], "first_starts_that_became_something_else_on_PET-MAD": {"SiCH3* + F*": 2}, "formation_energy_eV": {"reaction": "CH4(g) + SiH4(g) + HF(g) → SiFCH3* + 3 H2(g)", "rev-vdW-DF2": -1.69, "r²SCAN+rVV10": -1.87, "optB88-vdW": -1.7, "RPBE": -0.99, "range": "0.88 eV, 56% of their mean size (0.18 eV without RPBE)", "signs": "agree"}, "in_rev-vdW-DF2": {"bonded": "Si to 1 Co and 1 Si", "bonds_to_the_slab_Å": {"Si5–Co(s)": [2.22], "Si5–Si(s)": [2.4]}, "own_bonds_Å": {"C1–H2": 1.1, "C1–H3": 1.1, "C1–H4": 1.1, "C1–Si5": 1.87, "Si5–F6": 1.63}, "bader_charge_e": 0.2, "bader_charges_e": {"C1": -0.72, "H2": 0.04, "H3": 0.03, "H4": 0.03, "Si5": 1.71, "F6": -0.88}, "work_function_eV": {"clean": 5.09, "with_it": 4.86}, "d_band_centre_of_the_bonded_atoms_when_clean_eV": -1.17, "largest_move_of_a_slab_atom_Å": 0.16, "wavenumbers_cm-1": "48 81 96 138 167 196 216 325 687 723 760 817 1222 1390 1394 2941 3015 3037", "poses_and_their_eV_above_it_on_the_structures_mesh": [["Si to 1 Co and 1 Si", 0.0], ["Si to 1 Co and 1 Si", 0.02], ["Si to 2 Si", 0.17]], "structure_Å": "C1 0.00 0.00 3.39; H2 -0.55 -0.75 3.98; H3 0.21 0.86 4.05; H4 0.96 -0.42 3.05; Si5 -1.03 0.56 1.94; F6 -2.49 0.85 2.60; Co(s) -0.31 1.50 0.05; Si(s) -0.93 -0.93 0.05"}, "run_times": ["a search for a fragment's poses with the learned potential PET-MAD (96 atoms): 809 s on 16 vCPUs (AMD EPYC).", "relaxations with a learned potential, and not DFT (96 atoms): 25 s on one shared H100.", "rev-vdW-DF2 relaxation of a slab, 5 runs (90 to 96 atoms): 25 to 346 s each on 16 vCPUs (AMD EPYC, Intel Xeon).", "rev-vdW-DF2 single point on a slab, with a search for lower electronic states, 3 runs (90 to 96 atoms): 59 to 470 s each on 16 vCPUs (AMD EPYC, Intel Xeon).", "r²SCAN+rVV10 single point on a slab, with a search for lower electronic states, 2 runs (90 to 96 atoms): 132 to 297 s each on 16 vCPUs (AMD EPYC, Intel Xeon).", "optB88-vdW single point on a slab, with a search for lower electronic states, 2 runs (90 to 96 atoms): 144 to 154 s each on 16 vCPUs (Intel Xeon).", "RPBE single point on a slab, with a search for lower electronic states, 2 runs (90 to 96 atoms): 38 to 228 s each on 16 vCPUs (AMD EPYC, Intel Xeon).", "rev-vdW-DF2 force constants of an adsorbate by finite differences in the DFT code (96 atoms): 532 s on 16 vCPUs (AMD EPYC)."]}